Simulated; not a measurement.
{"material": "amorphous SiO₂/largely crystalline HfO₂ with an oxide layer of 50% Sr and 50% Zr", "family": "dipole layers between amorphous silica and largely crystalline hafnia", "design": {"dopant": "Zr", "codopant": "Sr", "share": 50}, "added_cations_1e14_per_cm2": {"Sr": 3.63, "Zr": 3.63}, "method": "Learned potentials made this structure. NEP89 quenched the two films, and PET-MAD relaxed them, and then, with every mass set to 25 u, melted the middle of the stack at 5000 K, held it at 3200 K for 4.5 ps, cooled it to 1400 K in 9 ps and then to 100 K, and relaxed it. r²SCAN at 500 eV (PAW, Γ point, dipole correction) then relaxed it for up to 12 steps, towards 0.12 eV/Å. Atoms tagged 0 stayed where the potentials put them, and those tagged 2 moved as one body. The undoped stacks' and crystalline oxides' values were calculated beforehand in the DFT code, with the same PAW files. A threshold shift is the vacuum step of a blank, which is the same stack with a layer of HfO₂, less this stack's.", "check_against_measurements": "This method missed its check: for six elements, differences between mean shifts were 0.32 V off, where 0.25 was allowed and predicting no change gives 0.44. That supports a large change's direction, and not its size. The other quantities are unchecked. Measured with Sr alone, in other stacks: the most negative of five caps of unknown dose (Kirsch et al., Applied Physics Letters, 2008), whose shifts were 0.25 to 0.6 V in size (Sivasubramani et al., VLSI Symposium 2007). No measured shift was compared for Zr.", "limits": "There is no silicon channel, gate metal or fixed charge, and the layer was put at the interface by hand. The potentials have no explicit long-range electrostatics. PET-MAD's energies favour large dipoles more than r²SCAN's do, so it probably exaggerates differences between layers. The slab's free faces can set its gap. The melt's height is fixed by an assumed volume for each oxide, which the added thickness mostly repeats.", "note": "This is one small glass. Its step scatters from glass to glass by 0.6 to 1.2 V, depending on the layer, so only the mean of many is a prediction. A state's shares are as the DFT code divides it among the atoms, and another division would give other shares.", "zero_of_the_shifts": "The blank only adds HfO₂ to HfO₂, which should shift nothing, yet its vacuum step lies 0.26 ± 0.05 V from that of the stack with no layer, for an unknown cause. So the zero of these shifts is unsure by about that much, and those from the blank were mostly more negative than the measured ones.", "threshold_shift_of_all_cells_V": {"mean": -0.602, "standard_error": 0.078, "cells": 128, "mean_from_the_stack_with_no_layer": -0.338}, "r2SCAN": {"vacuum_step_hafnia_less_silica_eV": -1.883, "slab_gap_eV": 3.664, "highest_filled_state_shares": {"Si": 0.04, "O": 0.94, "Hf": 0.0, "Zr": 0.0, "Sr": 0.02}, "lowest_empty_state_shares": {"Si": 0.0, "O": 0.4, "Hf": 0.59, "Zr": 0.01, "Sr": 0.0}, "threshold_shift_V": 0.256, "largest_force_left_eV_per_angstrom": 0.077, "dopants": {"Sr": {"effective_coordination_number": 5.35, "oxygen_bond_angstrom": 2.516, "share_of_its_oxygens_on_Si": 0.55, "share_of_its_oxygens_on_Hf": 0.45}, "Zr": {"effective_coordination_number": 4.84, "oxygen_bond_angstrom": 2.056, "share_of_its_oxygens_on_Si": 0.28, "share_of_its_oxygens_on_Hf": 0.67}}, "Si_O_Si_bridges": 44, "oxygens_on_one_Si": 9, "O_O_bonds": 0}, "structure_from_the_learned_potentials": {"cell_angstrom": [10.5, 10.5, 29.0], "elements": "Si Si O O Si O O Si O Si Si Si O O O O Si Si O O O O Si O O O O O Si O Si O O O O O Si O Si O Si O O O O O O O O O Si O Si Si Si Si O Si O O O O O Si Si O O O O O O Si O O O O O O Hf O O O O O Hf O O Hf O Hf O O Hf O O O Hf Hf O Hf Hf O O Hf O O O O Hf Hf O Hf Hf Hf O O O O Hf O O O O O O O Hf O Hf Hf O O Hf O O O O Hf Hf Hf O Hf O O O Zr Sr Zr O O O Zr O O O Zr Sr Sr O O O O Sr O", "tags": "10011110111001011101001010100101101010011100011111101000111000010011101011221221211222222111112112122221121222212121111222111111212221212121112211111111111111111111", "positions_angstrom": [[4.816, 5.418, 13.999], [10.06, 7.42, 6.262], [2.42, 7.739, 7.401], [3.625, 7.906, 9.6], [10.108, 2.716, 10.743], [0.407, 5.268, 13.954], [6.557, 4.023, 10.608], [6.4, 3.985, 6.809], [4.914, 10.29, 10.316], [2.791, 0.527, 14.082], [10.355, 0.287, 12.885], [7.18, 6.887, 5.956], [9.618, 8.591, 7.314], [4.307, 4.497, 9.873], [2.889, 2.609, 8.325], [0.519, 9.355, 9.631], [9.639, 4.621, 13.174], [7.803, 4.08, 9.565], [6.654, 5.325, 5.866], [8.775, 3.579, 14.145], [2.307, 5.9, 5.605], [6.117, 7.909, 5.226], [5.306, 5.252, 11.028], [0.992, 3.598, 6.799], [6.558, 6.48, 11.01], [8.722, 7.001, 5.396], [0.192, 9.288, 12.262], [6.251, 1.048, 8.373], [8.091, 9.01, 7.679], [2.967, 9.582, 14.723], [3.432, 8.661, 8.251], [2.321, 0.492, 10.568], [1.231, 0.763, 13.626], [0.709, 1.144, 8.246], [3.066, 1.627, 15.28], [4.889, 4.062, 7.378], [8.199, 6.377, 11.104], [2.571, 5.163, 8.079], [4.986, 8.916, 5.85], [1.437, 7.335, 11.12], [1.534, 0.063, 9.181], [9.3, 6.734, 15.427], [0.806, 8.001, 5.358], [0.138, 6.085, 7.023], [6.625, 2.439, 6.228], [9.21, 0.002, 14.025], [7.074, 0.864, 11.047], [2.168, 4.505, 16.417], [0.701, 3.173, 9.613], [8.697, 5.385, 9.928], [3.103, 7.523, 11.032], [2.778, 10.134, 8.244], [0.157, 8.393, 10.89], [1.266, 2.675, 8.134], [3.678, 4.028, 8.445], [6.469, 0.862, 6.748], [0.163, 6.107, 18.074], [3.66, 10.403, 11.334], [5.245, 4.627, 12.596], [7.447, 4.266, 8.008], [7.717, 10.283, 6.692], [4.834, 8.659, 7.457], [3.55, 8.438, 5.164], [6.497, 0.168, 9.761], [1.484, 5.181, 6.854], [7.299, 7.582, 7.442], [10.22, 3.808, 11.917], [7.529, 9.484, 9.161], [8.703, 2.779, 9.932], [5.354, 0.035, 5.823], [4.014, 6.33, 11.488], [2.321, 7.546, 5.786], [10.365, 9.265, 17.752], [9.788, 1.178, 16.412], [3.688, 4.407, 23.785], [6.133, 7.901, 23.833], [7.797, 0.926, 20.161], [6.453, 6.149, 22.021], [7.57, 0.901, 22.3], [10.174, 3.912, 16.823], [3.732, 6.146, 21.824], [7.054, 8.268, 16.424], [10.422, 7.883, 19.905], [8.987, 9.649, 21.824], [7.57, 4.4, 22.307], [8.941, 7.901, 23.781], [3.687, 0.902, 23.776], [2.321, 7.898, 22.302], [6.128, 0.897, 23.826], [1.487, 4.475, 18.485], [5.401, 9.699, 18.104], [3.528, 6.332, 14.23], [0.457, 5.694, 15.926], [10.331, 0.985, 19.478], [8.934, 0.903, 23.777], [1.507, 7.37, 16.221], [9.378, 9.67, 19.639], [10.235, 6.149, 23.41], [7.901, 7.95, 20.109], [2.322, 4.4, 22.307], [4.986, 9.647, 23.404], [6.452, 2.651, 22.018], [1.207, 9.65, 22.022], [6.557, 0.932, 18.374], [5.199, 2.749, 17.811], [6.132, 4.396, 23.836], [7.214, 4.38, 16.447], [8.98, 2.654, 21.824], [4.984, 6.148, 23.412], [2.318, 0.901, 22.305], [3.731, 2.657, 21.826], [9.285, 6.146, 19.682], [7.573, 7.899, 22.306], [3.89, 2.586, 19.729], [1.202, 6.148, 22.015], [7.231, 1.004, 16.22], [5.463, 6.287, 17.987], [7.929, 6.239, 18.161], [9.186, 2.556, 19.802], [8.939, 4.407, 23.782], [3.734, 9.647, 21.82], [1.201, 2.65, 22.015], [2.676, 0.864, 20.154], [2.6, 7.942, 20.175], [2.575, 4.36, 20.196], [4.776, 4.087, 14.981], [6.602, 4.485, 18.442], [6.081, 6.334, 14.498], [10.234, 9.648, 23.411], [4.071, 6.227, 19.757], [0.883, 7.897, 23.832], [0.877, 0.901, 23.834], [4.983, 2.65, 23.411], [5.078, 4.397, 19.804], [0.882, 4.397, 23.832], [7.89, 2.667, 18.228], [3.69, 7.9, 23.775], [3.899, 9.679, 19.672], [10.232, 2.65, 23.409], [1.336, 7.869, 18.329], [7.82, 4.476, 20.128], [6.632, 8.042, 18.502], [6.457, 9.648, 22.013], [8.98, 6.151, 21.824], [2.688, 6.162, 18.35], [3.681, 3.201, 16.304], [1.383, 0.694, 17.454], [7.48, 6.368, 15.892], [5.149, 7.952, 19.934], [8.611, 5.751, 12.576], [9.209, 7.673, 10.869], [8.653, 10.122, 16.087], [3.79, 0.777, 12.741], [10.358, 4.229, 19.722], [7.946, 9.857, 18.198], [8.651, 2.884, 16.123], [1.668, 7.757, 13.756], [4.082, 7.948, 16.093], [3.291, 8.894, 11.922], [2.777, 9.296, 18.009], [10.123, 1.287, 11.59], [2.569, 2.723, 18.16], [6.652, 2.487, 12.558], [5.153, 1.003, 19.817]]}, "structure_after_r2SCAN": {"cell_angstrom": [10.5, 10.5, 29.0], "elements": "Si Si O O Si O O Si O Si Si Si O O O O Si Si O O O O Si O O O O O Si O Si O O O O O Si O Si O Si O O O O O O O O O Si O Si Si Si Si O Si O O O O O Si Si O O O O O O Si O O O O O O Hf O O O O O Hf O O Hf O Hf O O Hf O O O Hf Hf O Hf Hf O O Hf O O O O Hf Hf O Hf Hf Hf O O O O Hf O O O O O O O Hf O Hf Hf O O Hf O O O O Hf Hf Hf O Hf O O O Zr Sr Zr O O O Zr O O O Zr Sr Sr O O O O Sr O", "tags": "10011110111001011101001010100101101010011100011111101000111000010011101011221221211222222111112112122221121222212121111222111111212221212121112211111111111111111111", "positions_angstrom": [[4.96, 5.695, 13.913], [10.06, 7.42, 6.262], [2.42, 7.739, 7.401], [3.63, 7.918, 9.596], [10.143, 2.808, 10.715], [0.466, 5.412, 13.867], [6.577, 4.089, 10.591], [6.4, 3.985, 6.809], [4.951, 10.285, 10.265], [2.924, 0.747, 13.978], [10.455, 0.401, 12.82], [7.18, 6.887, 5.956], [9.618, 8.591, 7.314], [4.32, 4.518, 9.867], [2.889, 2.609, 8.325], [0.544, 9.368, 9.603], [9.715, 4.744, 13.086], [7.823, 4.139, 9.556], [6.654, 5.325, 5.866], [8.866, 3.693, 14.037], [2.307, 5.9, 5.605], [6.117, 7.909, 5.226], [5.336, 5.318, 10.99], [0.992, 3.598, 6.799], [6.578, 6.557, 10.936], [8.722, 7.001, 5.396], [0.237, 9.393, 12.21], [6.251, 1.048, 8.373], [8.091, 9.01, 7.679], [3.124, 9.844, 14.69], [3.432, 8.661, 8.251], [2.346, 0.532, 10.543], [1.355, 0.877, 13.516], [0.709, 1.144, 8.246], [3.205, 1.925, 15.091], [4.889, 4.062, 7.378], [8.214, 6.46, 11.051], [2.571, 5.163, 8.079], [4.986, 8.916, 5.85], [1.462, 7.395, 11.154], [1.546, 0.08, 9.172], [9.487, 7.046, 15.288], [0.806, 8.001, 5.358], [0.138, 6.085, 7.023], [6.625, 2.439, 6.228], [9.353, 0.129, 13.988], [7.092, 0.896, 11.027], [2.328, 4.795, 16.292], [0.718, 3.23, 9.575], [8.712, 5.455, 9.884], [3.123, 7.565, 11.035], [2.778, 10.134, 8.244], [0.185, 8.442, 10.879], [1.266, 2.675, 8.134], [3.678, 4.028, 8.445], [6.469, 0.862, 6.748], [0.338, 6.402, 17.944], [3.708, 10.459, 11.273], [5.345, 4.764, 12.586], [7.447, 4.266, 8.008], [7.717, 10.283, 6.692], [4.834, 8.659, 7.457], [3.55, 8.438, 5.164], [6.527, 0.176, 9.75], [1.484, 5.181, 6.854], [7.299, 7.582, 7.442], [10.313, 3.934, 11.841], [7.551, 9.487, 9.162], [8.718, 2.848, 9.949], [5.354, 0.035, 5.823], [4.044, 6.372, 11.458], [2.321, 7.546, 5.786], [10.495, 9.579, 17.534], [9.962, 1.466, 16.261], [3.925, 4.752, 23.627], [6.37, 8.246, 23.675], [8.024, 1.266, 20.018], [6.69, 6.494, 21.863], [7.807, 1.246, 22.143], [10.322, 4.179, 16.722], [3.969, 6.491, 21.666], [7.252, 8.596, 16.28], [10.625, 8.236, 19.723], [9.224, 9.994, 21.666], [7.808, 4.745, 22.149], [9.178, 8.246, 23.624], [3.924, 1.247, 23.618], [2.558, 8.243, 22.144], [6.365, 1.242, 23.668], [1.683, 4.794, 18.367], [5.571, 10.032, 17.956], [3.665, 6.606, 14.133], [0.591, 5.92, 15.809], [10.528, 1.318, 19.291], [9.172, 1.248, 23.619], [1.662, 7.619, 16.104], [9.573, 10.012, 19.496], [10.472, 6.494, 23.252], [8.113, 8.276, 19.969], [2.559, 4.745, 22.149], [5.223, 9.992, 23.246], [6.689, 2.996, 21.86], [1.444, 9.995, 21.865], [6.738, 1.256, 18.233], [5.365, 3.032, 17.675], [6.369, 4.741, 23.678], [7.411, 4.727, 16.301], [9.217, 2.999, 21.666], [5.221, 6.492, 23.254], [2.555, 1.246, 22.147], [3.968, 3.002, 21.668], [9.475, 6.487, 19.524], [7.81, 8.244, 22.148], [4.108, 2.912, 19.574], [1.44, 6.493, 21.857], [7.422, 1.296, 16.131], [5.645, 6.633, 17.843], [8.114, 6.588, 18.007], [9.392, 2.895, 19.641], [9.176, 4.752, 23.624], [3.972, 9.992, 21.662], [1.438, 2.994, 21.857], [2.883, 1.198, 20.002], [2.814, 8.271, 20.018], [2.8, 4.7, 20.048], [4.955, 4.443, 14.988], [6.803, 4.831, 18.285], [6.22, 6.653, 14.343], [10.471, 9.993, 23.254], [4.27, 6.568, 19.593], [1.12, 8.242, 23.674], [1.114, 1.246, 23.676], [5.22, 2.994, 23.253], [5.287, 4.732, 19.635], [1.119, 4.742, 23.674], [8.047, 3.005, 18.108], [3.928, 8.245, 23.617], [4.085, 10.011, 19.51], [10.47, 2.995, 23.251], [1.514, 8.186, 18.135], [8.035, 4.829, 19.967], [6.825, 8.378, 18.369], [6.694, 9.993, 21.855], [9.218, 6.496, 21.666], [2.871, 6.489, 18.204], [3.83, 3.473, 16.183], [1.552, 1.021, 17.268], [7.654, 6.697, 15.717], [5.356, 8.293, 19.794], [8.64, 5.841, 12.52], [9.233, 7.746, 10.844], [8.858, 10.345, 16.016], [3.903, 0.902, 12.626], [10.568, 4.556, 19.608], [8.107, 10.162, 18.104], [8.788, 3.12, 16.015], [1.759, 8.05, 13.736], [4.292, 8.201, 15.958], [3.339, 8.963, 11.896], [2.928, 9.632, 17.861], [10.177, 1.388, 11.55], [2.744, 3.036, 18.036], [6.674, 2.547, 12.515], [5.361, 1.328, 19.697]]}, "run_times": ["melt and quench of 2 cells with the learned potential PET-MAD, 64 runs (164 atoms): 3,184 to 4,962 s each on 4 vCPUs (AMD EPYC, Intel Xeon).", "r²SCAN relaxation, 128 runs (164 atoms): 120 to 1,260 s each on 16 vCPUs (AMD EPYC, Intel Xeon).", "HSE06 single point, 4 runs (164 atoms): 461 to 1,024 s each on 16 vCPUs (AMD EPYC, Intel Xeon)."]}